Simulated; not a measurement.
{"formula": "Ag3CoF7", "space_group": "P1", "property": "electric field gradients and quadrupole couplings", "method": {"name": "r²SCAN+U (U = 2.3 eV on Co)", "program": "dft", "known_error": "In our tests on 74 crystals, none a known magnet or with a U, 83 quadrupole couplings lay typically 10% from the measured ones, but small ones can be far off, and in four salts with nearly degenerate d orbitals Fe's Mössbauer splittings were mostly 1.6 to 3 times too large."}, "notes": ["The gradients are for atoms at rest. Vzz is the tensor's principal value of largest size. A coupling is the size of eQVzz/h, for the isotope's tabulated quadrupole moment Q (Stone, IAEA, INDC(NDS)-0833, 2021). A site's number counts its element's sites in the structure's order.", "The gradients are those of the magnetic state, whose order, uneven filling of the orbitals or slight distortion can give a site a gradient or an asymmetry that the structure's symmetry forbids. Where it makes a site's atoms differ, the largest is given. An NQR line leaves out the hyperfine field of that order, which would split it.", "The remaining notes are on the crystal's structure and ground state.", "r²SCAN+U can choose the wrong magnetic order, or give one to a crystal that really has none.", "With a U, an order of the d orbitals can distort a crystal far more than it really does."], "caution": "Some of these results are doubtful; see the notes after them.", "structure": {"cell": {"a": 5.335, "b": 7.275, "c": 7.763, "alpha": 89.96, "beta": 88.18, "gamma": 89.99}, "sites": [["Ag", "1a", 0, 0, 0], ["Ag", "1a", 0.0037, 0.4957, 0.0077], ["Ag", "1a", 0.0181, 0.4656, 0.4991], ["Ag", "1a", 0.0531, 0.0564, 0.4565], ["Ag", "1a", 0.4746, 0.2493, 0.2701], ["Ag", "1a", 0.5031, 0.753, 0.7446], ["Co", "1a", 0.4959, 0.7432, 0.2571], ["Co", "1a", 0.5186, 0.2465, 0.7549], ["F", "1a", 0.0817, 0.7442, 0.8808], ["F", "1a", 0.2103, 0.564, 0.2297], ["F", "1a", 0.2341, 0.0918, 0.7142], ["F", "1a", 0.2958, 0.9577, 0.1766], ["F", "1a", 0.3434, 0.4614, 0.675], ["F", "1a", 0.3454, 0.792, 0.4719], ["F", "1a", 0.4003, 0.2887, 0.9768], ["F", "1a", 0.599, 0.6906, 0.0336], ["F", "1a", 0.6552, 0.2024, 0.5338], ["F", "1a", 0.6816, 0.5369, 0.3423], ["F", "1a", 0.6984, 0.021, 0.8265], ["F", "1a", 0.7672, 0.9105, 0.2863], ["F", "1a", 0.8133, 0.4071, 0.7856], ["F", "1a", 0.9175, 0.2472, 0.138]], "relaxed_in": "r²SCAN+U (U = 2.3 eV on Co)", "starting_structure": "a calculated one from the Alexandria database"}, "values": {"sites": {"Ag1": {"Vzz_1e21_V_per_m2": -12.7, "asymmetry": 0.2}, "Ag2": {"Vzz_1e21_V_per_m2": -13.3, "asymmetry": 0.2}, "Ag3": {"Vzz_1e21_V_per_m2": 12.3, "asymmetry": 0.58}, "Ag4": {"Vzz_1e21_V_per_m2": 11.1, "asymmetry": 0.47}, "Ag5": {"Vzz_1e21_V_per_m2": 7.63, "asymmetry": 0.54}, "Ag6": {"Vzz_1e21_V_per_m2": -4.51, "asymmetry": 0.95}, "Co1": {"Vzz_1e21_V_per_m2": 17.3, "asymmetry": 0.13, "Vzz_axis": "towards a neighbouring F", "isotope": "59Co", "quadrupole_coupling_size_MHz": 175, "highest_NQR_line_MHz": 37.5}, "Co2": {"Vzz_1e21_V_per_m2": 17.8, "asymmetry": 0.16, "Vzz_axis": "at 15° to its shortest bond (to F)", "isotope": "59Co", "quadrupole_coupling_size_MHz": 181, "highest_NQR_line_MHz": 38.6}, "F1": {"Vzz_1e21_V_per_m2": 11.7, "asymmetry": 0.68}, "F2": {"Vzz_1e21_V_per_m2": -8.26, "asymmetry": 0.93}, "F3": {"Vzz_1e21_V_per_m2": 7.2, "asymmetry": 0.91}, "F4": {"Vzz_1e21_V_per_m2": 9.1, "asymmetry": 0.81}, "F5": {"Vzz_1e21_V_per_m2": -7.13, "asymmetry": 0.85}, "F6": {"Vzz_1e21_V_per_m2": 7.43, "asymmetry": 0.57}, "F7": {"Vzz_1e21_V_per_m2": 8.99, "asymmetry": 0.3}, "F8": {"Vzz_1e21_V_per_m2": 8.92, "asymmetry": 0.41}, "F9": {"Vzz_1e21_V_per_m2": 7.46, "asymmetry": 0.78}, "F10": {"Vzz_1e21_V_per_m2": 8.55, "asymmetry": 0.47}, "F11": {"Vzz_1e21_V_per_m2": -9.54, "asymmetry": 0.65}, "F12": {"Vzz_1e21_V_per_m2": 9.49, "asymmetry": 0.45}, "F13": {"Vzz_1e21_V_per_m2": 10.3, "asymmetry": 0.74}, "F14": {"Vzz_1e21_V_per_m2": 8.81, "asymmetry": 0.94}}}, "ground_state": {"method": "r²SCAN+U", "program": "dft", "energy_above_hull_meV_per_atom": 12, "magnetic_order": "ferrimagnetic", "kind_of_order_is_decided_in_this_method": false}, "notes_on_the_results": {"notes": ["By Löwdin's projections, Co1's d orbitals hold 6.74 electrons, and dxy + dx²−y² − (dxz + dyz)/2 − dz² is +0.72, with z along the axis of Vzz; Co2's d orbitals hold 6.74 electrons, and dxy + dx²−y² − (dxz + dyz)/2 − dz² is +0.72, with z along the axis of Vzz. These counts move charge from anions to cations, so they compare only between sites with like neighbours, and to about 0.03 electron. A positive imbalance makes Vzz more positive, but uneven p orbitals, which aren't counted, often outweigh it.", "Where the asymmetry is near 1, Vzz's sign and axis say little.", "The remaining notes are on the crystal's structure and ground state.", "The crystal's relaxation began in space group R3m with 11 atoms in the primitive cell, and didn't keep that symmetry.", "The magnetic order is undecided, since the orders that were compared may have ended in different structures or states.", "Against the structure on which the magnetic orders were first compared, the lowest one's relaxation strains the crystal by up to 7.3% and shifts atoms by up to 1.05 Å.", "The electrons with a U may settle in several states, and this is the lowest that a search found in this cell.", "The crystal has moments on Ag, which has no U, and in our tests on such compounds so narrow a gap in r²SCAN+U was typically a seventh of HSE06's.", "Its opposed moments are nearly equal and cancel, but no symmetry relates their sites, so its two spins' bands differ."]}, "run_times": {"this_property": ["r²SCAN+U single point with electric field gradients (22 atoms, 126 k-points, spin-polarised): 2.5 min on 16 vCPUs (Intel Xeon).", "r²SCAN+U single point (22 atoms, 126 k-points, spin-polarised): 6.0 min on 16 vCPUs (Intel Xeon).", "Together these used 2.3 vCPU-hours."]}}